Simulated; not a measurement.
{"formula": "Mg3PN", "space_group": "P2_1/m", "property": "relaxed structure and formation energy", "method": {"name": "r²SCAN", "program": "dft", "known_error": "On compounds other than oxides and halides in our tests, it missed measured formation enthalpies by 0.06 eV per atom and volumes by 1.6% on average. Its competing phases and elements may have used any of our builds. Put on one zero, their energies agreed within 0.13 meV per atom in nine of ten, but about one magnetic run in fifty ended in another state."}, "notes": ["A learned potential took the relaxation's first steps, and DFT finished it. No distortion of lower symmetry was looked for, except any that an order of spins or orbitals brings, so the crystal may be unstable against one.", "The hull is built from a list of measured and predicted phases of these elements, in the same method. Most of those were relaxed by a learned potential and then loosely by DFT, which in a few left the potential's cell as it was.", "A label such as Mg1 counts that element's sites, in the structure's order.", "The formation energy is relative to hcp Mg, black P (measured enthalpies usually start from red P or else from white P, which lies higher) and N₂ molecules.", "The gap in r²SCAN is typically 20 to 30% too narrow, by our tests."], "structure": {"cell": {"a": 6.432, "b": 4.092, "c": 7.117, "beta": 108.15}, "sites": [["Mg", "2e", 0.044, 0.25, 0.13], ["Mg", "2e", 0.3122, 0.25, 0.8415], ["Mg", "2e", 0.6883, 0.25, 0.6272], ["P", "2e", 0.4977, 0.25, 0.2524], ["N", "2e", 0.9938, 0.25, 0.8224]], "relaxed_in": "r²SCAN", "before_relaxation": {"source": "a calculated one from the Alexandria database", "space_group": "P2_1/m", "cell": {"a": 6.485, "b": 4.118, "c": 7.128, "beta": 107.83}, "sites": [["Mg", "2e", 0.0414, 0.25, 0.1308], ["Mg", "2e", 0.3138, 0.25, 0.8415], ["Mg", "2e", 0.6902, 0.25, 0.6256], ["P", "2e", 0.4954, 0.25, 0.2517], ["N", "2e", 0.995, 0.25, 0.8209]]}}, "values": {"formation_energy_eV_per_atom": -0.816, "energy_above_hull_meV_per_atom": 77, "cohesive_energy_eV_per_atom": 3.48, "band_gap_eV": 2.03, "gap_is_direct": true, "least_direct_gap_eV": 2.03, "density_g_per_cm3": 2.2, "volume_Å3_per_atom": 17.8, "magnetic_order": "none", "dimensions_of_bonding": 3, "is_polar": false, "nearest_neighbours_Å": {"Mg–N": 2.01, "Mg–P": 2.57}, "neighbours": {"Mg1": "3 N (2 at 2.10 and 1 at 2.11 Å), 2 Mg at 2.70 Å and 1 P at 2.77 Å [MgN₃P, with angles of 96, 98, 100 and 154°]", "Mg2": "1 N at 2.01 Å and 3 P (2 at 2.58 and 1 at 2.79 Å) [MgNP₃, with angles of 99, 101, 105 and 123°]", "Mg3": "1 N at 2.02 Å and 3 P (1 at 2.57 and 2 at 2.64 Å) [MgNP₃, with angles of 101, 103 and 140°]", "P": "7 Mg at 2.57 to 2.79 Å", "N": "5 Mg at 2.01 to 2.11 Å"}, "lowest_mixture_of_other_formulas": [{"formula": "Mg3N2", "space_group": "Ia-3", "share_of_atoms": 0.5, "formation_energy_eV_per_atom": -0.922, "structure_is_from": "the Materials Project"}, {"formula": "Mg3P2", "space_group": "Ia-3", "share_of_atoms": 0.5, "formation_energy_eV_per_atom": -0.824, "structure_is_from": "the Materials Project"}], "energy_above_that_mixture_meV_per_atom": 57}, "notes_on_the_results": {"notes": ["Through its 1 P and 3 N, Mg1 shares edges with 5 Mg, and corners with 8 Mg (Mg–N/P–Mg 99 to 154°). Through its 3 P and 1 N, Mg2 shares edges with 4 Mg, and corners with 14 Mg (Mg–N/P–Mg 99 to 177°). Through its 3 P and 1 N, Mg3 shares edges with 5 Mg, and corners with 12 Mg (Mg–N/P–Mg 99 to 177°).", "The crystal lies 77 meV per atom above another structure of this formula, one built by analogy with a form of Ca₃AsN, in space group Pnma. That structure has a formation energy of −0.893 eV per atom and 14.4 Å³ per atom, and is listed with 20 atoms in its primitive cell. On its own mesh of k-points, that structure's gap is 2.0 eV in r²SCAN.", "No moments survive from a start with parallel spins.", "The band gap is direct, at Γ."]}, "run_times": {"relaxation_and_ground_state": ["The learned potential PET-MAD, first guess at the structure, which DFT may not use (10 atoms): 11 s on 4 vCPUs (AMD EPYC).", "r²SCAN single point, 2 runs (10 atoms): 16 s (54 k-points, spin-polarised) and 20 s (224 k-points) on 4 vCPUs (Intel Xeon).", "r²SCAN relaxation (10 atoms, 54 k-points, 6 steps): 20 s on 4 vCPUs (Intel Xeon).", "r²SCAN single point with band energies, 2 runs (10 atoms, 54 k-points): 13 s (bands at 15 k-points) and 24 s (bands at 112 k-points) on 4 vCPUs (Intel Xeon).", "Together these used 6.9 vCPU-minutes."]}}